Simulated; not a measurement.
{"formula": "SrEu2Ti2O7", "space_group": "I4/mmm", "property": "electric field gradients and quadrupole couplings", "method": {"name": "r²SCAN", "program": "dft", "known_error": "In our tests on 74 crystals, none a known magnet or with a U, 83 quadrupole couplings lay typically 10% from the measured ones, but small ones can be far off, and in four salts with nearly degenerate d orbitals Fe's Mössbauer splittings were mostly 1.6 to 3 times too large."}, "notes": ["The gradients are for atoms at rest. Vzz is the tensor's principal value of largest size. A coupling is the size of eQVzz/h, for the isotope's tabulated quadrupole moment Q (Stone, IAEA, INDC(NDS)-0833, 2021). A site's number counts its element's sites in the structure's order.", "Spin–orbit coupling is left out, which can move the gradients at and beside Eu. In our tests it moved some heavy elements' by next to nothing, and Bi's in Bi₂Se₃ by over half.", "We haven't compared a gradient at Eu with measurement, so the known error doesn't cover it.", "The gradients are those of the magnetic state, whose order, uneven filling of the orbitals or slight distortion can give a site a gradient or an asymmetry that the structure's symmetry forbids. Where it makes a site's atoms differ, the largest is given. An NQR line leaves out the hyperfine field of that order, which would split it.", "The remaining notes are on the crystal's structure and ground state.", "r²SCAN can make the volume of a compound of divalent Eu 5% too small.", "r²SCAN puts europium's filled 4f states too high, so the real gap may be much wider than r²SCAN's.", "r²SCAN can choose the wrong magnetic order, or give one to a crystal that really has none."], "caution": "Some of these results are doubtful; see the notes after them.", "values": {"sites": {"Sr": {"Vzz_1e21_V_per_m2": 1.62, "asymmetry": 0.0, "isotope": "87Sr", "quadrupole_coupling_size_MHz": 11.9, "highest_NQR_line_MHz": 1.99}, "Eu": {"Vzz_1e21_V_per_m2": -14.8, "asymmetry": 0.02, "isotope": "151Eu", "quadrupole_coupling_size_MHz": 323, "highest_NQR_line_MHz": 96.8}, "Ti": {"Vzz_1e21_V_per_m2": 0.99, "asymmetry": 0.02, "Vzz_axis": "along c (towards a neighbouring O)", "isotope": "49Ti", "quadrupole_coupling_size_MHz": 5.93, "highest_NQR_line_MHz": 1.27}, "O1": {"Vzz_1e21_V_per_m2": 1.2, "asymmetry": 0.0, "isotope": "17O", "quadrupole_coupling_size_MHz": 0.745, "highest_NQR_line_MHz": 0.224}, "O2": {"Vzz_1e21_V_per_m2": -1.15, "asymmetry": 0.01, "isotope": "17O", "quadrupole_coupling_size_MHz": 0.71, "highest_NQR_line_MHz": 0.213}, "O3": {"Vzz_1e21_V_per_m2": 0.71, "asymmetry": 0.91, "isotope": "17O", "quadrupole_coupling_size_MHz": 0.442, "highest_NQR_line_MHz": 0.119}}}, "structure": {"cell": {"a": 3.902, "c": 20.053}, "sites": [["Sr", "2a", 0, 0, 0], ["Eu", "4e", 0, 0, 0.1836], ["Ti", "4e", 0, 0, 0.4012], ["O", "2b", 0, 0, 0.5], ["O", "4e", 0, 0, 0.3023], ["O", "8g", 0, 0.5, 0.0988]], "relaxed_in": "r²SCAN", "starting_structure": "a calculated one from the Open Quantum Materials Database"}, "ground_state": {"method": "r²SCAN", "program": "dft", "energy_above_hull_meV_per_atom": 0, "magnetic_order": "antiferromagnetic"}, "notes_on_the_results": {"notes": ["Where the asymmetry is near 1, Vzz's sign and axis say little."]}, "run_times": {"this_property": ["r²SCAN single point with electric field gradients (24 atoms, 400 k-points, spin-polarised): 73 s on 16 vCPUs (AMD EPYC)."]}}